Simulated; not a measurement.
{"formula": "Sc9In3N2", "space_group": "P-3m1", "property": "relaxed structure and formation energy", "method": {"name": "r²SCAN", "program": "dft", "known_error": "On alloys and other crystals with few anions or none in our tests, it missed measured formation enthalpies by 0.05 eV per atom and volumes by 1.5% on average. Its competing phases and elements may have used one too. Put on one zero, their energies agreed within 0.13 meV per atom in nine of ten, but about one magnetic run in fifty ended in another state."}, "notes": ["A learned potential took the relaxation's first steps, and DFT finished it. No distortion of lower symmetry was looked for, except any that an order of spins or orbitals brings, so the crystal may be unstable against one.", "The hull is built from a list of measured and predicted phases of these elements, in the same method. Most of those were relaxed by a learned potential and then loosely by DFT, which in a few left the potential's cell as it was.", "In our tests the cohesive energies of 22 transition metals missed by 0.4 eV per atom on average, and a compound carries its elements' errors in proportion.", "The states at the Fermi level are averaged over about 0.1 eV.", "A label such as Sc1 counts that element's sites, in the structure's order.", "The formation energy is relative to hcp Sc (ferromagnetic in r²SCAN, unlike the real metal; the moments lower it by about 40 meV per atom), tetragonal In and N₂ molecules.", "Our list of phases has no other structure of this formula, so none was compared."], "caution": "Some of these results are doubtful; see the notes after them.", "values": {"formation_energy_eV_per_atom": -0.988, "energy_above_hull_meV_per_atom": 29, "cohesive_energy_eV_per_atom": 4.77, "band_gap_eV": 0.0, "states_at_fermi_level_per_eV_per_atom": 0.66, "unenhanced_sommerfeld_coefficient_mJ_per_K2_per_mol_of_atoms": 1.56, "density_g_per_cm3": 4.77, "volume_Å3_per_atom": 19.34, "magnetic_order": "ferromagnetic", "kind_of_order_is_decided_in_this_method": false, "net_moment_μB_per_formula_unit": 2.58, "dimensions_of_bonding": 3, "is_polar": false, "nearest_neighbours_Å": {"Sc–N": 2.22, "Sc–In": 3.17}, "neighbours": {"Sc1": "2 N at 2.22 Å (180° apart), 8 Sc (4 at 3.14 and 4 at 3.17 Å) and 4 In (2 at 3.17 and 2 at 3.18 Å)", "Sc2": "1 N at 2.22 Å, 8 Sc at 3.11 to 3.24 Å and 4 In at 3.17 Å", "In1": "12 Sc at 3.17 Å [cuboctahedron]", "In2": "12 Sc (9 at 3.17 and 3 at 3.18 Å) [cuboctahedron]", "N": "6 Sc at 2.22 Å [NSc₆ octahedron]"}, "lowest_mixture_of_other_formulas": [{"formula": "Sc3InN", "space_group": "Pm-3m", "share_of_atoms": 0.714, "formation_energy_eV_per_atom": -1.271, "structure_is_from": "the Materials Project"}, {"formula": "Sc3In", "space_group": "P6_3/mmc", "share_of_atoms": 0.286, "formation_energy_eV_per_atom": -0.382, "structure_is_from": "the Materials Project"}], "energy_above_that_mixture_meV_per_atom": 29}, "structure": {"cell": {"a": 6.338, "c": 7.782}, "sites": [["Sc", "3e", 0.5, 0, 0], ["Sc", "6i", 0.1697, 0.8303, 0.3294], ["In", "1a", 0, 0, 0], ["In", "2d", "1/3", "2/3", 0.6652], ["N", "2d", "1/3", "2/3", 0.162]], "relaxed_in": "r²SCAN", "before_relaxation": {"source": "a calculated one from the Alexandria database", "space_group": "P-3m1", "cell": {"a": 6.362, "c": 7.805}, "sites": [["Sc", "3e", 0.5, 0, 0], ["Sc", "6i", 0.1704, 0.8296, 0.3282], ["In", "1a", 0, 0, 0], ["In", "2d", "1/3", "2/3", 0.6653], ["N", "2d", "1/3", "2/3", 0.164]]}}, "notes_on_the_results": {"notes": ["The magnetic order is undecided, since the lowest states are too close to rank with confidence. DFT often gives a metal weak moments that the real one lacks, so this one's may not be real."]}, "run_times": {"relaxation_and_ground_state": ["The learned potential PET-MAD, first guess at the structure, which DFT may not use (14 atoms): 9 s on 4 vCPUs (AMD EPYC).", "r²SCAN single point, 11 runs: from 10 s (14 atoms, 144 k-points, light settings) to 2.0 min (14 atoms, 486 k-points, spin-polarised) on 4 vCPUs, summing to 9.2 min.", "r²SCAN single point (28 atoms, 72 k-points, spin-polarised, light settings): 4 s on one H100 GPU.", "r²SCAN single point (28 atoms, 243 k-points, spin-polarised): 61 s on 16 vCPUs (Intel Xeon).", "r²SCAN relaxation (14 atoms, 144 k-points, spin-polarised, 5 steps): 12 s on 16 vCPUs (AMD EPYC).", "r²SCAN relaxation (28 atoms, 72 k-points, spin-polarised, 4 steps): 4 s on one H100 GPU.", "r²SCAN single point (28 atoms, 72 k-points, spin-polarised, light settings): 4.8 min on 4 vCPUs (Intel Xeon Platinum 8488C).", "r²SCAN single point with band energies (14 atoms, 486 k-points, bands at 117 k-points, spin-polarised): 86 s on 4 vCPUs (Intel Xeon 6975P-C).", "Together these used 81 vCPU-minutes and 9 s of an H100."]}}